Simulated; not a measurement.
{"formula": "LiBiSn2Se4", "space_group": "P2/m", "property": "optical response and colour of a metal", "method": {"name": "r²SCAN+rVV10", "program": "dft", "known_error": "In our tests on 21 metals, its reflectance near 633 nm missed the measured one by 4 percentage points in the median, but by 19 to 28 in copper, TiN and AuAl₂, and in an earlier test by 38 in VN."}, "notes": ["The spectrum is that of independent particles, without local fields or spin–orbit coupling. The free electrons' damping isn't calculated, but taken as 0.1 eV. The transitions between bands are smeared by 0.1 eV, and their lifetimes, which would smooth peaks and dips, are left out.", "A reflectance is a flat surface's at normal incidence, and the colour is that of its mirror reflection in daylight. They and ε are means over polarisations. The film is free-standing and has that mean ε, and the sunlight is AM1.5G. The sphere is far smaller than the wavelength, and a value for a range is a mean over photon energy. The dip is the lowest clear local minimum from 390 to 750 nm, and its place is only rough."], "caution": "Some of these results are doubtful; see the notes after them.", "structure": {"cell": {"a": 7.157, "b": 4.184, "c": 7.166, "beta": 108.84}, "sites": [["Li", "1a", 0, 0, 0], ["Bi", "1e", 0.5, 0.5, 0], ["Sn", "1f", 0, 0.5, 0.5], ["Sn", "1g", 0.5, 0, 0.5], ["Se", "2m", 0.2403, 0, 0.759], ["Se", "2n", 0.2398, 0.5, 0.241]], "relaxed_in": "r²SCAN+rVV10", "starting_structure": "a calculated one from the Alexandria database"}, "values": {"unscreened_plasma_energy_of_free_electrons_eV": null, "polarisation_of_plasmon_and_onset": "none, as they are those of the mean ε", "lowest_plasmon_eV": null, "interband_onset_eV": null, "reflectance_percent": {"450 nm": 51, "550 nm": 54, "633 nm": 59, "650 nm": 59}, "permittivity_at_633_nm": {"ε1": 3.0, "ε2": 30}, "dip_in_reflectance": {"wavelength_nm": 490, "reflectance_percent": 50}, "interband_ε2": {"0.5 eV": 8.8, "0.75 eV": 12, "1 eV": 18, "1.25 eV": 22, "1.5 eV": 28, "2 eV": 29, "3 eV": 17, "5 eV": 6.7}, "colour_CIELAB": {"L*": 79, "a*": 3, "b*": 4, "C*": 5}, "sunlight_absorbed_by_an_opaque_piece_percent": 46, "daylight_through_a_10_nm_film_percent": 20, "width_of_hyperbolic_range_eV": 0.0, "absorption_of_a_small_sphere_in_water_um2_per_um3": {"400 to 700 nm": 12, "700 to 1350 nm": 2.4}, "mean_interband_ε2_from_800_to_2500_nm": 18}, "ground_state": {"method": "r²SCAN+rVV10", "program": "dft", "energy_above_hull_meV_per_atom": 45, "magnetic_order": "none"}, "notes_on_the_results": {"notes": ["In this method it is a semimetal, whose few free carriers depend on how the Fermi level is smeared. Their plasma energy comes out about 0.7 eV (0.8 along b, 0.7 at 52° from c and 0.5 at 33° from a), which is too rough to count as a value, and the plasmon gets none either.", "Up to 8 eV, the mean ε₂ of the transitions between bands has a local peak of 36 at 1.8 eV. It is already over 1 at 0.3 eV, the lowest energy that is looked at, so no onset is given.", "At 633 nm, by axis, ε is −3.7 + 33i at 28° from c, 5.6 + 29i at 47° from a and 7.2 + 28i along b. Depending on the polarisation, the reflectance runs from 56 to 63%, a contrast of 7 points.", "The absorption of a small sphere of it in water has no strong, clear peak between 0.5 and 5 eV, but rises to 78 μm² per μm³ by 5 eV. The sphere's plasmon needs ε₁ near −3.5 and a small ε₂.", "From 1.85 eV to 3.28 eV, ε₁ is negative for one polarisation and positive for another, and that is the widest of several such stretches. But to count as hyperbolic it has to be larger in size than ε₂ in both, and no such range is 0.05 eV wide. Within that stretch it comes nearest at 2.72 eV, where ε is −2.4 + 17i at 32° from a and 5.2 + 20i along b.", "The remaining notes are on the crystal's structure and ground state.", "The ground state's bands, in r²SCAN+rVV10, touch or overlap only slightly, and that functional can close a real gap."]}, "run_times": {"this_property": ["r²SCAN+rVV10 single point with independent-particle optics (8 atoms, 144 k-points, 72-point k-mesh for the optics, 112 bands, k·p interpolation between the k-points): 82 s on 4 vCPUs (Intel Xeon)."]}}